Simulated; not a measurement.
{"formula": "MgAgSb", "space_group": "P4/nmm", "property": "Mössbauer parameters", "of": {"nucleus": "121Sb"}, "method": {"name": "r²SCAN", "program": "dft", "known_error": "In our tests its isomer shifts missed 16 measured ones by 0.5 mm/s on average, and its quadrupole couplings missed 83 measured ones of various elements, three of them Sb's, by 10% in the median."}, "notes": ["The parameters are for atoms at rest. Velocities are for the γ ray of 37.13 keV. The coupling is eQVzz, for the ground level's tabulated quadrupole moment Q of −543 mb (Stone, IAEA, INDC(NDS)-0833, 2021).", "The isomer shift is against InSb, from the density at the nucleus by a straight line that is fitted to the measured shifts of 16 sites. In our tests that line put InSb itself at +0.47 mm/s, and not at zero. How well it ranks similar crystals hasn't been tested.", "Spin–orbit coupling is left out, which can move the gradients at and beside Sb. In our tests it moved some heavy elements' by next to nothing, and Bi's in Bi₂Se₃ by over half.", "The remaining notes are on the crystal's structure and ground state.", "A real form can lie above another if it is made at high pressure or temperature. DFT can also misrank two forms, as r²SCAN puts rutile above anatase, and hcp Co above bcc."], "caution": "The crystal's structure or ground state is in some doubt; see the notes after the results.", "values": {"sites": {"Sb": {"isomer_shift_mm_per_s": 0.57, "quadrupole_coupling_mm_per_s": -2.69, "Vzz_1e21_V_per_m2": 6.14, "asymmetry": 0, "Vzz_axis": "along c (towards a neighbouring Mg)"}}}, "structure": {"origin_choice": 2, "cell": {"a": 4.395, "c": 6.895}, "sites": [["Mg", "2c", 0.25, 0.25, 0.3042], ["Ag", "2a", 0.75, 0.25, 0], ["Sb", "2c", 0.25, 0.25, 0.7214]], "relaxed_in": "r²SCAN", "starting_structure": "a calculated one from the Materials Project"}, "ground_state": {"method": "r²SCAN", "program": "dft", "energy_above_hull_meV_per_atom": 46, "magnetic_order": "none"}, "notes_on_the_results": {"notes": ["By Löwdin's projections, Sb's valence shell holds 1.80 s and 4.57 p electrons, of which the p orbital along the axis of Vzz holds 1.48 electrons, and the two across it 1.54 each on average. These counts move charge from anions to cations, so they compare only between sites with like neighbours, and to about 0.03 electron. In our tests an imbalance of under 0.2 electron followed the gradient poorly. In a few test crystals an s electron was worth about −19 mm/s of shift, and a p electron +1.", "The remaining notes are on the crystal's structure and ground state.", "Another structure of this formula, one from the Materials Project in space group F-43m, lies 26 meV per atom below the crystal."]}, "run_times": {"this_property": ["r²SCAN single point with electric field gradients (6 atoms, 3,042 k-points): 9 s on 16 vCPUs (AMD EPYC).", "r²SCAN single point with electric field gradients (6 atoms, 1,400 k-points): 15 s on 4 vCPUs (AMD EPYC).", "r²SCAN single point (6 atoms, 640 k-points): 18 s on 4 vCPUs (AMD EPYC).", "Together these used 4.6 vCPU-minutes."]}}